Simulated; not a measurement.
{"material": "amorphous SiO₂/largely crystalline HfO₂ with an oxide layer of 75% Ta and 25% Dy", "family": "dipole layers between amorphous silica and largely crystalline hafnia", "design": {"dopant": "Dy", "codopant": "Ta", "share": 75}, "added_cations_1e14_per_cm2": {"Dy": 1.81, "Ta": 5.44}, "method": "Learned potentials made this structure. NEP89 quenched the two films, and PET-MAD relaxed them, and then, with every mass set to 25 u, melted the middle of the stack at 5000 K, held it at 3200 K for 4.5 ps, cooled it to 1400 K in 9 ps and then to 100 K, and relaxed it. r²SCAN in our DFT code at 500 eV (PAW, Γ point, dipole correction) then relaxed it for up to 12 steps, towards 0.12 eV/Å. Atoms tagged 0 stayed where the potentials put them, and those tagged 2 moved as one body. The undoped stacks' and crystalline oxides' values were calculated beforehand in our DFT code, with the same PAW files. A threshold shift is the vacuum step of a blank, which is the same stack with a layer of HfO₂, less this stack's. The learned potential is poor for open 4f shells, so it melted Y in place of Dy, and only the DFT relaxation tells the two apart. There Dy is trivalent, with its 4f electrons held in the core, so their levels are left out of the gap.", "check_against_measurements": "This method missed its check: for six elements, differences between mean shifts were 0.32 V off, where 0.25 was allowed and predicting no change gives 0.44. That supports a large change's direction, and not its size. The other quantities are unchecked. Measured with Dy alone, in other stacks: about −0.25 V from a 1 nm cap, of which an unknown share reached the interface (Van Elshocht et al., Journal of Vacuum Science and Technology B 27, 209, 2009).", "limits": "There is no silicon channel, gate metal or fixed charge, and the layer was put at the interface by hand. The potentials have no explicit long-range electrostatics. PET-MAD's energies favour large dipoles more than r²SCAN's do, so it probably exaggerates differences between layers. The slab's free faces can set its gap. The melt's height is fixed by an assumed volume for each oxide, which the added thickness mostly repeats.", "note": "This is one small glass. Its step scatters from glass to glass by 0.6 to 1.2 V, depending on the layer, so only the mean of many is a prediction. A state's shares are as our DFT code divides it among the atoms, and another division would give other shares.", "caution": "Some of these results are doubtful; see the notes after them.", "zero_of_the_shifts": "The blank only adds HfO₂ to HfO₂, which should shift nothing, yet its vacuum step lies 0.26 ± 0.05 V from that of the stack with no layer, for an unknown cause. So the zero of these shifts is unsure by about that much, and those from the blank were mostly more negative than the measured ones. This layer's mean shift is negative from the blank and positive from the stack with no layer, so the calculation doesn't show which way it moves a threshold.", "threshold_shift_of_all_cells_V": {"mean": -0.129, "standard_error": 0.079, "cells": 127, "mean_from_the_stack_with_no_layer": 0.136}, "r2SCAN": {"vacuum_step_hafnia_less_silica_eV": -2.136, "slab_gap_eV": 3.631, "highest_filled_state_shares": {"O": 0.95, "Si": 0.04, "Hf": 0.0, "Ta": 0.0, "Dy": 0.01}, "lowest_empty_state_shares": {"O": 0.38, "Si": 0.0, "Hf": 0.31, "Ta": 0.28, "Dy": 0.03}, "threshold_shift_V": 0.616, "largest_force_left_eV_per_angstrom": 0.113, "dopants": {"Dy": {"effective_coordination_number": 6.42, "oxygen_bond_angstrom": 2.278, "share_of_its_oxygens_on_Si": 0.36, "share_of_its_oxygens_on_Hf": 0.71}, "Ta": {"effective_coordination_number": 5.1, "oxygen_bond_angstrom": 1.943, "share_of_its_oxygens_on_Si": 0.11, "share_of_its_oxygens_on_Hf": 0.74}}, "Si_O_Si_bridges": 44, "oxygens_on_one_Si": 8, "O_O_bonds": 0}, "structure_from_the_learned_potentials": {"cell_angstrom": [10.5, 10.5, 30.0], "elements": "O Si O Si O O O Si O O Si Si O O Si Si O Si O Si O O O O O O Si O O Si Si O Si O O O O O O O O O Si O Si Si Si Si O O O O O O O O Si Si O O O O Si Si O O Si O O O O Si O O Hf O Hf O O O O O O O Hf Hf O Hf O O O O O O O O O O O Hf O Hf O O O Hf Hf O Hf O Hf O O O O Hf O O O O O Hf Hf Hf O Hf O Hf O O O O O Hf Hf O Hf Hf Hf O Hf O Hf O O O O O O Ta Dy Ta O O Dy Ta O O O O O Ta Ta O Ta O O O O O", "tags": "10011010111001110001011000111001110010000001100101111000100010110011111012112111111111122212211122222221211122212221212122211111222121122221112211111111111111111111111111", "positions_angstrom": [[6.071, 1.068, 12.453], [8.084, 5.656, 6.764], [2.458, 1.23, 7.96], [0.84, 1.572, 12.11], [4.057, 6.096, 10.076], [4.621, 7.228, 5.669], [2.585, 3.126, 9.979], [8.967, 0.831, 7.348], [4.023, 7.292, 12.34], [5.823, 8.019, 10.543], [3.058, 3.422, 11.503], [7.81, 8.662, 6.965], [7.625, 8.585, 8.598], [8.534, 6.673, 10.972], [3.098, 6.382, 11.37], [6.596, 9.17, 9.712], [8.011, 5.58, 8.392], [2.859, 3.557, 5.931], [8.404, 7.239, 6.437], [8.132, 6.332, 12.553], [5.014, 1.647, 7.406], [1.298, 6.772, 15.981], [9.97, 2.486, 12.192], [6.356, 9.006, 6.333], [0.539, 3.223, 8.128], [4.599, 8.04, 8.132], [6.006, 2.374, 11.476], [9.331, 4.312, 10.334], [6.491, 6.353, 12.548], [5.016, 5.669, 6.083], [3.93, 6.607, 8.558], [7.334, 10.012, 10.891], [1.226, 7.404, 9.356], [2.736, 4.938, 11.969], [9.648, 1.973, 6.399], [4.716, 5.544, 7.661], [0.976, 0.901, 10.629], [10.43, 6.488, 9.116], [6.643, 5.344, 5.999], [5.637, 10.237, 8.922], [2.336, 6.854, 8.316], [2.965, 3.714, 7.542], [6.07, 1.26, 8.554], [7.391, 3.146, 11.736], [5.581, 7.621, 12.103], [10.417, 3.417, 6.61], [4.815, 8.59, 6.603], [2.244, 7.421, 14.76], [9.85, 0.458, 8.642], [9.878, 9.486, 11.092], [8.189, 10.08, 13.503], [2.13, 2.488, 12.424], [1.784, 7.159, 10.86], [3.967, 4.629, 5.336], [7.546, 1.38, 7.906], [0.984, 8.976, 9.208], [6.965, 10.211, 12.464], [3.644, 0.997, 6.818], [3.87, 9.921, 6.388], [9.304, 4.615, 6.379], [4.63, 3.156, 11.804], [1.226, 3.705, 5.627], [9.057, 5.788, 9.672], [8.921, 3.665, 11.778], [8.76, 9.914, 6.56], [3.258, 1.998, 5.571], [0.115, 10.195, 9.875], [6.028, 8.929, 12.992], [5.943, 2.135, 9.881], [8.56, 7.447, 13.673], [6.396, 10.438, 15.457], [2.073, 2.758, 8.494], [3.188, 2.551, 18.788], [3.168, 9.08, 22.842], [5.773, 6.044, 20.625], [9.443, 5.992, 19.327], [1.416, 7.965, 23.128], [4.589, 0.636, 17.324], [1.55, 6.399, 18.742], [0.973, 0.426, 13.298], [6.134, 7.653, 15.944], [9.982, 1.641, 18.41], [5.186, 0.372, 20.184], [6.715, 1.802, 18.31], [2.608, 4.558, 19.011], [3.292, 1.412, 20.499], [5.195, 7.994, 21.025], [10.167, 0.052, 24.231], [8.415, 4.15, 24.657], [4.914, 4.149, 24.664], [8.394, 2.096, 15.956], [8.418, 1.344, 24.606], [1.419, 9.404, 24.654], [4.146, 5.523, 19.781], [6.12, 5.103, 16.989], [1.367, 1.817, 20.87], [10.166, 9.08, 22.841], [8.415, 9.402, 24.656], [4.916, 6.593, 24.607], [3.168, 5.3, 24.233], [10.163, 1.303, 22.646], [3.168, 0.049, 24.233], [1.413, 6.594, 24.6], [8.195, 8.196, 20.996], [1.412, 1.345, 24.603], [10.214, 10.356, 17.289], [9.973, 1.183, 20.386], [1.281, 7.841, 20.862], [6.667, 0.05, 24.233], [3.169, 3.83, 22.842], [8.415, 2.714, 23.131], [6.753, 6.751, 19.086], [6.662, 3.831, 22.843], [3.168, 1.303, 22.651], [4.917, 9.401, 24.66], [7.513, 8.82, 15.18], [6.661, 6.554, 22.651], [8.394, 9.496, 16.918], [6.664, 9.082, 22.841], [0.018, 8.054, 17.766], [10.166, 6.552, 22.646], [8.415, 7.965, 23.13], [6.665, 5.299, 24.235], [4.674, 6.526, 16.656], [4.875, 2.674, 21.04], [3.773, 2.596, 16.761], [5.508, 2.714, 15.833], [0.358, 6.056, 20.682], [1.419, 4.152, 24.656], [3.168, 6.553, 22.649], [4.92, 1.344, 24.609], [8.005, 0.392, 20.316], [8.418, 6.591, 24.6], [1.638, 8.542, 18.928], [6.67, 9.518, 20.806], [10.167, 3.828, 22.841], [4.916, 7.963, 23.132], [1.418, 2.714, 23.129], [10.167, 5.3, 24.23], [2.834, 1.632, 15.356], [6.755, 2.237, 20.233], [3.797, 8.079, 17.921], [4.915, 2.713, 23.133], [6.665, 1.305, 22.649], [3.624, 6.605, 15.036], [8.648, 6.435, 17.065], [10.466, 9.854, 19.397], [2.706, 9.026, 14.946], [2.975, 10.039, 19.604], [0.119, 6.027, 17.206], [10.241, 8.883, 13.068], [9.966, 3.023, 16.814], [8.592, 2.666, 21.01], [0.423, 1.525, 16.094], [8.533, 8.114, 18.754], [6.72, 1.472, 16.445], [10.494, 9.629, 15.285], [6.389, 9.191, 18.761], [3.514, 4.593, 17.089], [1.343, 7.426, 13.464], [1.72, 10.043, 17.211], [1.697, 0.092, 15.194], [4.617, 9.74, 18.51], [8.593, 3.698, 17.975], [7.522, 5.187, 18.154], [1.501, 4.528, 20.702], [0.8, 4.179, 17.869], [6.764, 4.334, 19.842], [10.068, 4.635, 15.854], [8.827, 4.894, 12.858]]}, "structure_after_r2SCAN": {"cell_angstrom": [10.5, 10.5, 30.0], "elements": "O Si O Si O O O Si O O Si Si O O Si Si O Si O Si O O O O O O Si O O Si Si O Si O O O O O O O O O Si O Si Si Si Si O O O O O O O O Si Si O O O O Si Si O O Si O O O O Si O O Hf O Hf O O O O O O O Hf Hf O Hf O O O O O O O O O O O Hf O Hf O O O Hf Hf O Hf O Hf O O O O Hf O O O O O Hf Hf Hf O Hf O Hf O O O O O Hf Hf O Hf Hf Hf O Hf O Hf O O O O O O Ta Dy Ta O O Dy Ta O O O O O Ta Ta O Ta O O O O O", "tags": "10011010111001110001011000111001110010000001100101111000100010110011111012112111111111122212211122222221211122212221212122211111222121122221112211111111111111111111111111", "positions_angstrom": [[5.891, 1.039, 12.385], [8.084, 5.656, 6.764], [2.458, 1.23, 7.96], [0.829, 1.578, 12.06], [4.044, 6.059, 10.07], [4.621, 7.228, 5.669], [2.576, 3.135, 9.974], [8.967, 0.831, 7.348], [3.959, 7.279, 12.313], [5.784, 8.003, 10.498], [3.048, 3.424, 11.495], [7.81, 8.662, 6.965], [7.625, 8.585, 8.598], [8.512, 6.687, 10.957], [3.06, 6.347, 11.342], [6.577, 9.156, 9.692], [8.011, 5.58, 8.392], [2.859, 3.557, 5.931], [8.404, 7.239, 6.437], [8.043, 6.31, 12.504], [5.014, 1.647, 7.406], [0.946, 6.808, 15.836], [9.989, 2.524, 12.156], [6.356, 9.006, 6.333], [0.539, 3.223, 8.128], [4.599, 8.04, 8.132], [5.964, 2.377, 11.451], [9.284, 4.314, 10.32], [6.405, 6.289, 12.45], [5.016, 5.669, 6.083], [3.93, 6.607, 8.558], [7.278, 9.994, 10.892], [1.222, 7.405, 9.345], [2.676, 4.924, 11.973], [9.648, 1.973, 6.399], [4.716, 5.544, 7.661], [0.986, 0.899, 10.592], [10.43, 6.488, 9.116], [6.643, 5.344, 5.999], [5.637, 10.237, 8.922], [2.336, 6.854, 8.316], [2.965, 3.714, 7.542], [6.07, 1.26, 8.554], [7.394, 3.042, 11.762], [5.51, 7.575, 12.033], [10.417, 3.417, 6.61], [4.815, 8.59, 6.603], [1.927, 7.434, 14.636], [9.85, 0.458, 8.642], [9.794, 9.529, 11.022], [8.014, 10.12, 13.491], [2.151, 2.438, 12.396], [1.772, 7.145, 10.839], [3.967, 4.629, 5.336], [7.546, 1.38, 7.906], [0.984, 8.976, 9.208], [6.821, 10.217, 12.423], [3.644, 0.997, 6.818], [3.87, 9.921, 6.388], [9.304, 4.615, 6.379], [4.63, 3.225, 11.777], [1.226, 3.705, 5.627], [9.05, 5.798, 9.663], [8.89, 3.654, 11.756], [8.76, 9.914, 6.56], [3.258, 1.998, 5.571], [0.116, 10.2, 9.85], [5.945, 8.876, 12.953], [5.926, 2.161, 9.858], [8.368, 7.453, 13.628], [6.007, 10.385, 15.247], [2.073, 2.758, 8.494], [2.788, 2.58, 18.581], [2.735, 9.072, 22.615], [5.367, 6.096, 20.367], [9.01, 6.022, 19.083], [0.982, 7.957, 22.901], [4.229, 0.622, 17.139], [1.121, 6.434, 18.566], [0.849, 0.416, 13.225], [5.748, 7.664, 15.82], [9.628, 1.722, 18.217], [4.771, 0.394, 20.003], [6.32, 1.814, 18.122], [2.191, 4.581, 18.79], [2.867, 1.433, 20.278], [4.776, 8.025, 20.796], [9.733, 0.044, 24.003], [7.982, 4.142, 24.43], [4.481, 4.141, 24.437], [8.102, 1.972, 15.783], [7.984, 1.336, 24.378], [0.985, 9.396, 24.427], [3.745, 5.575, 19.511], [5.735, 5.094, 16.752], [0.95, 1.872, 20.677], [9.732, 9.072, 22.614], [7.982, 9.394, 24.429], [4.482, 6.584, 24.38], [2.734, 5.292, 24.006], [9.73, 1.294, 22.419], [2.735, 0.041, 24.006], [0.98, 6.586, 24.372], [7.76, 8.203, 20.777], [0.979, 1.337, 24.376], [9.844, 10.432, 17.094], [9.566, 1.226, 20.16], [0.839, 7.858, 20.675], [6.233, 0.042, 24.006], [2.735, 3.822, 22.615], [7.981, 2.706, 22.904], [6.313, 6.786, 18.81], [6.229, 3.823, 22.616], [2.734, 1.295, 22.424], [4.483, 9.393, 24.433], [7.156, 8.77, 15.031], [6.227, 6.546, 22.424], [8.003, 9.592, 16.752], [6.23, 9.073, 22.614], [-0.385, 8.111, 17.579], [9.732, 6.544, 22.419], [7.981, 7.957, 22.903], [6.231, 5.291, 24.008], [4.294, 6.537, 16.529], [4.446, 2.701, 20.816], [3.518, 2.639, 16.585], [5.254, 2.67, 15.643], [-0.074, 6.071, 20.446], [0.986, 4.144, 24.429], [2.734, 6.545, 22.422], [4.486, 1.336, 24.382], [7.607, 0.426, 20.109], [7.984, 6.583, 24.373], [1.225, 8.571, 18.75], [6.26, 9.587, 20.613], [9.734, 3.82, 22.614], [4.483, 7.955, 22.904], [0.984, 2.706, 22.902], [9.734, 5.292, 24.002], [2.565, 1.682, 15.22], [6.334, 2.288, 20.016], [3.375, 8.086, 17.75], [4.482, 2.705, 22.906], [6.231, 1.297, 22.422], [3.273, 6.571, 14.902], [8.24, 6.515, 16.833], [10.049, 9.907, 19.207], [2.423, 9.016, 14.884], [2.576, 10.048, 19.457], [-0.29, 6.079, 17.002], [9.998, 8.95, 13.008], [9.607, 3.059, 16.582], [8.171, 2.708, 20.789], [0.164, 1.605, 15.934], [8.107, 8.17, 18.546], [6.408, 1.382, 16.264], [10.23, 9.712, 15.176], [5.986, 9.225, 18.583], [3.136, 4.61, 16.906], [1.062, 7.458, 13.327], [1.374, 10.096, 17.114], [1.47, 0.119, 15.123], [4.202, 9.741, 18.337], [8.179, 3.719, 17.698], [7.134, 5.216, 17.909], [1.088, 4.564, 20.487], [0.382, 4.246, 17.674], [6.36, 4.376, 19.603], [9.684, 4.683, 15.64], [8.75, 4.887, 12.827]]}, "notes_on_the_results": {"known_limit": "Where our DFT code holds a lanthanide's 4f shell in the core, it uses pslibrary's PAW files with an added f projector. That projector was set by agreement with VASP, so a repeat in VASP isn't wholly independent. "}, "run_times": ["melt and quench of 2 cells with the learned potential PET-MAD, 64 runs (170 atoms): 2,599 to 6,915 s each on 4 vCPUs (AMD EPYC, Intel Xeon).", "r²SCAN relaxation in our DFT code, 128 runs (170 atoms): 125 to 1,267 s each on 16 vCPUs (AMD EPYC, Intel Xeon).", "HSE06 single point in our DFT code, 4 runs (170 atoms): 543 to 1,200 s each on 16 vCPUs (AMD EPYC, Intel Xeon)."]}